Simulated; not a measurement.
{"step": "O2* → 2 O*", "face": "NiAl(110)", "about": "Part of a network of reactions for the thermal atomic layer deposition of NiAl on itself. The slab was cut from the crystal at rev-vdW-DF2's lattice (a = 2.881 Å), and is 6.2 Å thick, with its lowest 50% of atoms held and Al and Ni outermost. In rev-vdW-DF2 it had the lowest surface energy of 8 endings of 5 low-index faces that aren't polar, each in its smallest cell, at chemical potentials midway between those of the film's equilibria with its two neighbouring solids. In rev-vdW-DF2's tests of this slab with Cl, CO and an adatom, a finer k-mesh than the energies' moved an energy of adsorption by up to 0.02 eV (1.2%), a wider cell (where the site was the same) by 0.01 eV (1.1%), and more held layers by 0.04 eV (2.9%), where the percentages are of those energies' mean size.", "method": "Plane-wave PAW DFT in our DFT code. rev-vdW-DF2 made the structures and vibrations, from starts that learned potentials proposed, and r²SCAN+rVV10, optB88-vdW and RPBE are single points on those structures. optB88-vdW is close kin to rev-vdW-DF2, so their agreement shows little, and RPBE has no dispersion, so it binds large fragments too weakly. A star marks what is adsorbed. Each fragment is alone in its cell on a clean face, where a film that grows is crowded and rough. Energies are electronic, with no zero-point energy unless they say so. The slab is Al32Ni32, with its lowest 32 atoms held, in a cell of 0.94 nm² by 20 Å, with a dipole correction. Its k-mesh is 2×2 shifted for structures and 3×3 for energies, which are extrapolated from a Gaussian smearing of 0.2 eV. Each energy had a search for lower electronic states. rev-vdW-DF2's also tested for a magnet, and the other methods have spin only where it found one. Wavenumbers are with the slab held still, so by the reduced mass the stretch of a bond to one of its atoms is too low, by up to about half where that atom is much the lighter. Reactants and products are each at their lowest found, and apart, from runs that aren't among those timed here. For a metal complex that any cycle doses, a whole silane, H2, O2, O3 and N2O, that is only among the forms in which it lands from the gas. Free molecules and solids were relaxed in rev-vdW-DF2 too, in cells and meshes of their own, and each method has one cutoff for them and the slab. Atoms count as bonded within 1.22 times the sum of their covalent radii plus 0.1 Å, and hollows of different stacking aren't told apart.", "search": "The learned potential PET-MAD began 18 scans and 40 guesses with the bonds half made, and refined the lowest, which it also tried at 24 other places. Another learned potential climbed from 32 copies of the lowest tops. DFT tried 1 of the lowest paths, and a lower one may exist. Moves between sites and conformers are taken to be faster than the step. One calculator jumped between all these structures, which is the likely cause of any warning on its trajectory's energy.", "known_errors": ["Against 15 barriers of small molecules on Ru, Rh, Ir and NiAl, derived from measurements (three are those of functionals that match molecular beams, one of them RPBE), the mean absolute error was 0.41 eV (46% of the mean size) in rev-vdW-DF2, 0.50 (55%) in r²SCAN+rVV10, 0.35 (39%) in optB88-vdW and 0.16 (18%) in RPBE. On average rev-vdW-DF2 put the 7 from the gas 0.56 eV (77%) too low, the 5 splittings on the surface 0.29 eV (31%) too low and the 3 recombinations 0.28 eV (22%) too high. In rev-vdW-DF2, 29 differences between them of over 0.2 eV (0.87 on average) were 58% off, and 86% had the right sign. So rev-vdW-DF2 missed our pass mark (0.2 eV and 25%, with differences under 50% off and 85% right in sign). RPBE met it. Trends between faces are barely tested. No measured case had a halogen, a precursor or a large ligand, or was on Mo or a silicide.", "A random 162 steps were searched again on PET-MAD alone, about three times as hard and from another seed. In rev-vdW-DF2 its top was over 0.1 eV lower (about 14% of a typical barrier) in 24, and that much higher in 11. Only 10 of the lower ones were converged saddles that lead to the products, and those were at most 0.5 eV lower.", "As a test of the program alone, VASP made r²SCAN+rVV10 single points on the same structures for 1099 steps of smaller fragments without spin. Its barriers differed from our DFT code's by a mean 0.004 eV (0.6% of their mean size), and by at most 0.03."], "outcome": "On the lowest proposed path DFT found no saddle, and its start relaxed straight to the products. The top is no stationary point: DFT relaxed it with its reacting coordinates held where PET-MAD's path was highest, and with springs on any other bond within the adsorbate that was about to part.", "top_above_the_free_molecule_eV": {"rev-vdW-DF2": -1.82, "r²SCAN+rVV10": -1.71, "optB88-vdW": -1.97, "RPBE": -0.96, "range": "1.01 eV, 63% of their mean size (0.26 eV without RPBE)", "signs": "agree"}, "rates": {"about": "By transition-state theory, at kT/h over the highest in free energy of the top and the two sides, with no tunnelling, diffusion or count of equivalent paths. Where two fragments meet, a constant is per site, and is to be multiplied by both coverages. The adsorbate's atoms vibrate harmonically on a rigid slab, with imaginary modes and those under 50 cm⁻¹ raised to that, which understates the entropy of what is loosely bound.", "°C": [200, 300, 400], "backward": {"rev-vdW-DF2_zero_point_change_to_the_top_eV": -0.06, "rev-vdW-DF2_prefactor_over_the_top_at_300_°C_per_s": "5.2e+13", "log10_rate_constant_per_s": {"rev-vdW-DF2": [-34.9, -26.4, -20.3], "r²SCAN+rVV10": [-38.1, -29.0, -22.6], "optB88-vdW": [-36.0, -27.2, -21.1], "RPBE": [-33.2, -24.9, -19.1], "range": [4.9, 4.1, 3.5], "range_without_RPBE": [3.2, 2.6, 2.3]}}}, "in_rev-vdW-DF2": {"apart": {"O*": "O to 2 Al and 1 Ni"}, "along_the_path": {"top": {"eV_against_the_top_on_the_structures_mesh": 0.0, "parting_O1–O2_Å": 1.67, "bonded": "O to 1 Al; O to 1 Al and 2 Ni"}, "after": {"eV_against_the_top_on_the_structures_mesh": -3.66, "parting_O1–O2_Å": 3.31, "bonded": "O to 1 Al and 2 Ni; O to 2 Al and 2 Ni"}}, "at_the_top": {"bonds_to_the_slab_Å": {"O1–Al(s)": [1.77], "O2–Al(s)": [1.97], "O2–Ni(s)": [1.97, 1.97]}, "bader_charge_e": -1.69, "bader_charges_e": {"O1": -0.8, "O2": -0.88}, "work_function_eV": {"clean": 4.89, "with_it": 5.41}, "d_band_centre_of_the_bonded_atoms_when_clean_eV": -1.53, "largest_move_of_a_slab_atom_Å": 0.27, "wavenumbers_cm-1": "191i 81 162 288 392 578", "structure_Å": "O1 0.00 0.00 1.90; O2 1.06 -0.76 0.85; Al(s) -0.47 0.32 0.22; Ni(s) 2.33 0.38 -0.14; Ni(s) 0.41 -2.34 -0.13"}}, "notes": ["O2* has no energy, as it relaxed to 2 O*."], "doubts": ["Some of these results are doubtful; see the notes after them."], "notes_on_the_results": {"doubts": ["On PET-MAD the molecule broke as it landed in 37 of 40 tries, so it probably also has a faster way to split than this one."]}, "run_times": ["a search for a fragment's poses with the learned potential PET-MAD (66 atoms): 205 s on 16 vCPUs (AMD EPYC).", "a search for a step's saddles with the learned potential PET-MAD (66 atoms): 623 s on 16 vCPUs (AMD EPYC).", "rev-vdW-DF2 search for a saddle and its ends in our DFT code, with the learned potential PET-MAD choosing the steps, 2 runs (66 atoms): 84 to 468 s each on 16 vCPUs (AMD EPYC).", "rev-vdW-DF2 relaxation of a slab in our DFT code (64 atoms): 23 s on 16 vCPUs (AMD EPYC).", "rev-vdW-DF2 single point on a slab in our DFT code, with a search for lower electronic states, 3 runs (64 to 66 atoms): 11 to 186 s each on 16 vCPUs (AMD EPYC).", "r²SCAN+rVV10 single point on a slab in our DFT code, with a search for lower electronic states, 2 runs (64 to 66 atoms): 55 to 96 s each on 16 vCPUs (AMD EPYC).", "optB88-vdW single point on a slab in our DFT code, with a search for lower electronic states, 2 runs (64 to 66 atoms): 19 to 35 s each on 16 vCPUs (AMD EPYC).", "RPBE single point on a slab in our DFT code, with a search for lower electronic states, 2 runs (64 to 66 atoms): 16 to 25 s each on 16 vCPUs (AMD EPYC).", "searches for saddles and their ends with a learned potential, and not DFT (66 atoms): 30 s on one shared H100.", "rev-vdW-DF2 force constants of an adsorbate by finite differences in our DFT code (66 atoms): 124 s on 16 vCPUs (AMD EPYC)."]}